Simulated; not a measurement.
{"formula": "La2Pt4ZnAs3", "space_group": "P-4m2", "property": "plasma frequency and Fermi velocity", "method": {"name": "r²SCAN", "program": "The DFT code and BoltzTraP2 26.3.1", "known_error": "In our tests on 28 metals, its plasma frequencies missed the measured ones by 13% in the median and were mostly too high, most of all in the magnets Fe and FeSn, at 1.7 and 2.6 times the measured."}, "notes": ["BoltzTraP2 interpolated the bands from 270 irreducible k-points. The sums over the Fermi surface are at 300 K, without spin–orbit coupling. The plasma frequency is Drude's, unscreened. All electrons are taken to have one mean free path λ, which isn't calculated. Correlations that make electrons heavier are left out."], "structure": {"cell": {"a": 4.402, "c": 10.07}, "sites": [["La", "2g", 0, 0.5, 0.2444], ["Pt", "1a", 0, 0, 0], ["Pt", "1b", 0.5, 0.5, 0], ["Pt", "2g", 0, 0.5, 0.6221], ["Zn", "1c", 0.5, 0.5, 0.5], ["As", "1d", 0, 0, 0.5], ["As", "2g", 0, 0.5, 0.867]], "relaxed_in": "r²SCAN", "starting_structure": "a calculated one from the Alexandria database"}, "values": {"plasma_frequency_eV": 3.76, "rms_fermi_velocity_1e5_m_per_s": 4.99, "resistivity_times_mean_free_path_1e-16_ohm_m2": 18.3, "lowest_plasma_frequency_eV": 3.18, "highest_plasma_frequency_eV": 4.01, "resistivity_times_mean_free_path_along_best_axis_1e-16_ohm_m2": 15.7, "resistivity_times_mean_free_path_along_worst_axis_1e-16_ohm_m2": 27.7}, "ground_state": {"method": "r²SCAN", "program": "dft", "energy_above_hull_meV_per_atom": 108, "magnetic_order": "none"}, "notes_on_the_results": {"notes": ["The plasma frequency is 4.01 eV in the ab plane and 3.18 along c, with a root mean square of 3.76. On their own k-mesh, these sums have 0.42 states per eV and atom at the Fermi level.", "The resistivity times λ is 15.7 × 10⁻¹⁶ Ω m² in the ab plane and 27.7 along c, with a harmonic mean of 18.3."]}, "run_times": {"this_property": ["r²SCAN single point with band energies (10 atoms, 256 k-points, bands at 50 k-points): 36 s on 4 vCPUs (Intel Xeon).", "r²SCAN single point with band energies, 4 runs (10 atoms, 256 k-points): from 17 s (bands at 115 k-points) to 34 s (bands at 320 k-points) on 16 vCPUs (Intel Xeon), summing to 1.8 min.", "BoltzTraP2, band interpolation and Boltzmann transport, 3 runs (10 atoms, 6 bands): from 3 s (50 irreducible k-points) to 4 s (270 irreducible k-points) on 4 vCPUs (AMD EPYC), summing to 11 s.", "Together these used 32 vCPU-minutes."]}}